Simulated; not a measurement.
{"formula": "Li4YTaO6", "space_group": "C2", "property": "relaxed structure and formation energy", "method": {"name": "r²SCAN", "program": "dft", "known_error": "On oxides and halides in our tests, it missed measured formation enthalpies by 0.07 eV per atom and volumes by 1% on average. Its competing phases and elements may have used any of our builds. Put on one zero, their energies agreed within 0.13 meV per atom in nine of ten, but about one magnetic run in fifty ended in another state."}, "notes": ["A learned potential took the relaxation's first steps, and DFT finished it. No distortion of lower symmetry was looked for, except any that an order of spins or orbitals brings, so the crystal may be unstable against one.", "The values with spin–orbit coupling rest on a further run, with no atom moved. All the others leave it out.", "The hull is built from a list of measured and predicted phases of these elements, in the same method. Most of those were relaxed by a learned potential and then loosely by DFT, which in a few left the potential's cell as it was.", "In our tests the cohesive energies of 22 transition metals missed by 0.4 eV per atom on average, and a compound carries its elements' errors in proportion.", "A label such as Li1 counts that element's sites, in the structure's order.", "The formation energy is relative to bcc Li, hcp Y (ferromagnetic in r²SCAN, unlike the real metal; the moments lower that metal by about 40 meV per Y atom), bcc Ta and O₂ molecules.", "Our list of phases has no other structure of this formula, so none was compared.", "In a wide-gap oxide of Ti, V, Nb, Ta, Mo or W, the gap in r²SCAN is typically 0 to 15% below the measured edge of absorption, by our tests."], "values": {"formation_energy_eV_per_atom": -2.814, "energy_above_hull_meV_per_atom": 63, "cohesive_energy_eV_per_atom": 5.77, "band_gap_eV": 4.84, "gap_is_direct": false, "least_direct_gap_eV": 4.9, "density_g_per_cm3": 5.15, "volume_Å3_per_atom": 10.58, "magnetic_order": "none", "formation_energy_with_spin_orbit_eV_per_atom": -2.813, "band_gap_with_spin_orbit_eV": 4.81, "least_direct_gap_with_spin_orbit_eV": 4.88, "dimensions_of_bonding": 3, "is_polar": true, "nearest_neighbours_Å": {"Ta–O": 1.98, "Li–O": 2.02, "Y–O": 2.23}, "neighbours": {"Li1": "6 O (2 at 2.05, 2 at 2.31 and 2 at 2.39 Å, the nearest two 110° apart) [LiO₆ octahedron, uneven bonds, angles 80 to 110°]", "Li2 and Li3": "6 O (4 at 2.02 to 2.16 and 2 at 2.49 to 2.68 Å) [LiO₆ octahedron, uneven bonds, angles 79 to 100°]", "Li4": "6 O (4 at 2.22 and 2 at 2.28 Å) [LiO₆ octahedron, angles 76 to 98°]", "Y": "6 O (4 at 2.23 and 2 at 2.25 Å) [YO₆ octahedron, angles 78 to 97°]", "Ta": "6 O (2 at 1.98, 2 at 1.99 and 2 at 2.02 Å) [TaO₆ octahedron]", "O1 and O3": "1 Ta at 1.98 to 2.02 Å, 4 Li (3 at 2.05 to 2.39 and 1 at 2.49 to 2.68 Å) and 1 Y at 2.23 Å", "O2": "1 Ta at 1.99 Å, 4 Li at 2.02 to 2.31 Å and 1 Y at 2.25 Å"}, "shortest_distances_of_other_pairs_Å": {"Li–Li": 2.81, "Li–Ta": 2.9, "Li–Y": 3.09, "Y–Ta": 3.15}, "lowest_mixture_of_other_formulas": [{"formula": "Li8Ta2O9", "space_group": "P-1", "share_of_atoms": 0.792, "formation_energy_eV_per_atom": -2.616, "structure_is_by_analogy": true}, {"formula": "Y2O3", "space_group": "Ia-3", "share_of_atoms": 0.208, "formation_energy_eV_per_atom": -3.871, "structure_is_from": "the Materials Project"}], "energy_above_that_mixture_meV_per_atom": 63}, "structure": {"cell": {"a": 5.411, "b": 9.578, "c": 5.167, "beta": 108.48}, "sites": [["Li", "2a", 0, 0, 0], ["Li", "2a", 0, 0.3147, 0], ["Li", "2a", 0, 0.6081, 0], ["Li", "2b", 0, 0.1373, 0.5], ["Y", "2b", 0, 0.803, 0.5], ["Ta", "2b", 0, 0.4709, 0.5], ["O", "4c", 0.2194, 0.3248, 0.7332], ["O", "4c", 0.233, 0.4722, 0.2683], ["O", "4c", 0.2216, 0.6226, 0.7352]], "relaxed_in": "r²SCAN", "before_relaxation": {"source": "a calculated one from the Open Quantum Materials Database", "space_group": "C2", "cell": {"a": 5.435, "b": 9.42, "c": 5.218, "beta": 110.25}, "sites": [["Li", "2a", 0, 0, 0], ["Li", "2a", 0, 0.3075, 0], ["Li", "2a", 0, 0.6259, 0], ["Li", "2b", 0, 0.1454, 0.5], ["Y", "2b", 0, 0.8123, 0.5], ["Ta", "2b", 0, 0.4782, 0.5], ["O", "4c", 0.2273, 0.3289, 0.7383], ["O", "4c", 0.2282, 0.4822, 0.2695], ["O", "4c", 0.2311, 0.6318, 0.7407]]}}, "notes_on_the_results": {"notes": ["Through their 6 O, Li1 to Li3 each share edges with 8 Li, 2 Y and 2 Ta, and corners with 2 Li (Li–O–Li 172 to 173°), 2 Y and 2 Ta. Through its 6 O, Li4 shares edges with 6 Li, 3 Y and 3 Ta, and corners with 6 Li (Li–O–Li 172 to 173°). Through its 6 O, Y shares edges with 9 Li and 3 Ta, and corners with 6 Li. Through its 6 O, Ta shares edges with 9 Li and 3 Y, and corners with 6 Li.", "No moments survive from a start with parallel spins.", "The band gap is indirect, from a point near k = (0.25, 0, −0.04) to the zone-boundary point k = (0, 1, 0). The least direct gap lies at the zone-boundary point k = (0, 1, 0). Here k is in the reciprocal axes of the conventional cell."]}, "run_times": {"relaxation_and_ground_state": ["The learned potential PET-MAD, first guess at the structure, which DFT may not use (12 atoms): 19 s on 4 vCPUs (AMD EPYC).", "r²SCAN single point, 3 runs (12 atoms): from 4 s (48 k-points) to 14 s (288 k-points) on 4 vCPUs (AMD EPYC), summing to 28 s.", "r²SCAN relaxation (12 atoms, 80 k-points, 6 steps): 9 s on 4 vCPUs (AMD EPYC).", "r²SCAN single point with band energies (12 atoms, 80 k-points, bands at 151 k-points): 5 s on 16 vCPUs (AMD EPYC).", "r²SCAN single point with band energies (12 atoms, 80 k-points, bands at 21 k-points): 8 s on 4 vCPUs (AMD EPYC).", "r²SCAN+SOC single point with band energies (12 atoms, 48 k-points, bands at 11 k-points): 4 s on 16 vCPUs (AMD EPYC).", "Together these used 6.7 vCPU-minutes."]}}